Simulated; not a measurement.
{"formula": "KZn2(HPO4)(PO4)", "space_group": "P-1", "property": "elastic stiffness", "method": {"name": "r²SCAN, from the stresses under strains of about 1% with the atoms relaxed, at 0 K", "program": "dft", "known_error": "In our tests of r²SCAN on semiconductors and insulators without moments, the bulk modulus was typically 6% from the measured one (167 crystals), and the shear modulus 4%, mostly too high (57)."}, "notes": ["The constants are the independent ones, in Voigt's notation, with x along a and y in the plane of a and b.", "The first three moduli are a polycrystal's, as Hill's means of Reuss's and Voigt's bounds, and they give the sound speeds and the Debye temperature. The hydrostatic bulk modulus is a single crystal's, in the limit of zero pressure. The minimum conductivity is Cahill's estimate of what vibrations alone would carry in the same solid fully disordered, at high temperature, and isn't the crystal's.", "An elastically stable crystal can still have unstable vibrations.", "The remaining notes are on the crystal's structure and ground state.", "The gap in r²SCAN is typically 20 to 30% too narrow, by our tests."], "values": {"bulk_modulus_GPa": 44.8, "shear_modulus_GPa": 17.1, "young_modulus_GPa": 45.4, "poisson_ratio": 0.33, "elastically_stable": true, "elastic_constants_GPa": {"C11": 74.2, "C12": 30.4, "C13": 33.1, "C22": 70.8, "C23": 35.1, "C33": 66.3, "C44": 20.4, "C55": 17.7, "C66": 14.1, "C14": 3.1, "C15": -7.0, "C16": 1.1, "C24": 5.8, "C25": -1.7, "C26": 5.8, "C34": 2.2, "C35": 3.5, "C36": 0.9, "C45": 2.8, "C46": 2.9, "C56": -0.9}, "density_g_per_cm3": 3.0, "hydrostatic_bulk_modulus_GPa": 44.1, "bulk_modulus_bounds_GPa": [44.1, 45.4], "shear_modulus_bounds_GPa": [16.2, 18.0], "universal_anisotropy_index": 0.57, "bulk_over_shear_modulus": 2.62, "young_moduli_along_x_y_z_GPa": [50.5, 46.7, 41.1], "linear_compressibilities_along_x_y_z_per_TPa": [7.49, 8.06, 7.11], "longitudinal_sound_speed_km_per_s": 4.74, "transverse_sound_speed_km_per_s": 2.38, "mean_sound_speed_km_per_s": 2.67, "debye_temperature_K": 328, "minimum_lattice_thermal_conductivity_W_per_m_K": 0.9}, "structure": {"cell": {"a": 5.2, "b": 8.848, "c": 9.453, "alpha": 97.1, "beta": 101.8, "gamma": 107.02}, "sites": [["K", "2i", 0.0939, 0.3026, 0.3201], ["Zn", "2i", 0.1858, 0.8868, 0.109], ["Zn", "2i", 0.2752, 0.3843, 0.7643], ["H", "2i", 0.4645, 0.9237, 0.606], ["P", "2i", 0.3514, 0.7503, 0.3961], ["P", "2i", 0.4126, 0.2452, 0.0532], ["O", "2i", 0.0871, 0.6073, 0.3299], ["O", "2i", 0.2134, 0.2332, 0.8991], ["O", "2i", 0.2451, 0.1129, 0.1211], ["O", "2i", 0.3142, 0.7758, 0.9657], ["O", "2i", 0.3471, 0.8095, 0.5606], ["O", "2i", 0.3599, 0.8921, 0.3161], ["O", "2i", 0.3913, 0.3006, 0.5967], ["O", "2i", 0.464, 0.4067, 0.1514]], "relaxed_in": "r²SCAN", "starting_structure": "a measured one from the Crystallography Open Database"}, "ground_state": {"method": "r²SCAN", "program": "dft", "energy_above_hull_meV_per_atom": 0, "magnetic_order": "none"}, "run_times": {"this_property": ["r²SCAN relaxation in a fixed cell for the elastic constants, 12 runs (28 atoms, 56 k-points): from 81 s to 4.0 min (both of those: 7 steps) on 4 vCPUs, summing to 23 min.", "r²SCAN relaxation in a fixed cell for the elastic constants (28 atoms, 56 k-points, 2 steps): 4 s on one H100 GPU.", "Together these used 93 vCPU-minutes and 4 s of an H100."]}}